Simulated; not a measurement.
{"formula": "RbKNa2Te2", "space_group": "P4mm", "property": "relaxed structure and formation energy", "method": {"name": "r²SCAN+rVV10", "program": "dft"}, "notes": ["A learned potential took the relaxation's first steps, and DFT finished it. No distortion of lower symmetry was looked for, except any that an order of spins or orbitals brings, so the crystal may be unstable against one.", "The values with spin–orbit coupling rest on a further run, with no atom moved. All the others leave it out.", "The hull is built from a list of measured and predicted phases of these elements, in the same method. Most of those were relaxed by a learned potential and then loosely by DFT, which in a few left the potential's cell as it was.", "A label such as Te1 counts that element's sites, in the structure's order.", "The formation energy is relative to bcc Rb, bcc K, bcc Na and trigonal Te.", "Our list of phases has no other structure of this formula, so none was compared.", "The gap in r²SCAN+rVV10 is typically 20 to 30% too narrow, by our tests.", "With spin–orbit coupling a gap in r²SCAN+rVV10 is usually too narrow, so it needn't be nearer the real one than the gap without."], "values": {"formation_energy_eV_per_atom": -1.197, "energy_above_hull_meV_per_atom": 9, "cohesive_energy_eV_per_atom": 2.7, "band_gap_eV": 2.56, "gap_is_direct": false, "least_direct_gap_eV": 2.57, "density_g_per_cm3": 3.32, "volume_Å3_per_atom": 35.49, "magnetic_order": "none", "formation_energy_with_spin_orbit_eV_per_atom": -1.192, "band_gap_with_spin_orbit_eV": 2.32, "least_direct_gap_with_spin_orbit_eV": 2.34, "dimensions_of_bonding": 3, "is_polar": true, "nearest_neighbours_Å": {"Na–Te": 3.12, "K–Te": 3.58, "Rb–Te": 3.59}, "neighbours": {"Rb": "5 Te (1 at 3.59 and 4 at 3.74 Å) [RbTe₅ square pyramid]", "K": "5 Te (1 at 3.58 and 4 at 3.74 Å) [KTe₅ square pyramid]", "Na": "4 Te at 3.12 Å [NaTe₄ tetrahedron]", "Te1": "4 Na at 3.12 Å, 1 Rb at 3.59 Å and 4 K at 3.74 Å", "Te2": "4 Na at 3.12 Å, 1 K at 3.58 Å and 4 Rb at 3.74 Å"}, "shortest_distances_of_other_pairs_Å": {"Na–Na": 3.59, "Rb–Na": 3.83, "K–Na": 3.83}, "lowest_mixture_of_other_formulas": [{"formula": "KNaTe", "space_group": "Pnma", "share_of_atoms": 0.5, "formation_energy_eV_per_atom": -1.207, "structure_is_from": "the Materials Project"}, {"formula": "RbNaTe", "space_group": "Pnma", "share_of_atoms": 0.5, "formation_energy_eV_per_atom": -1.207, "structure_is_by_analogy": true}], "energy_above_that_mixture_meV_per_atom": 9}, "structure": {"cell": {"a": 5.076, "c": 8.264}, "sites": [["Rb", "1a", 0, 0, 0], ["K", "1b", 0.5, 0.5, 0.3069], ["Na", "2c", 0.5, 0, 0.6535], ["Te", "1a", 0, 0, 0.4349], ["Te", "1b", 0.5, 0.5, 0.8732]], "relaxed_in": "r²SCAN+rVV10", "before_relaxation": {"source": "a calculated one from the Open Quantum Materials Database", "space_group": "P4mm", "cell": {"a": 5.093, "c": 8.36}, "sites": [["Rb", "1a", 0, 0, 0], ["K", "1b", 0.5, 0.5, 0.3095], ["Na", "2c", 0.5, 0, 0.6536], ["Te", "1a", 0, 0, 0.4341], ["Te", "1b", 0.5, 0.5, 0.8753]]}}, "notes_on_the_results": {"notes": ["Through its 4 Te, Na shares edges with 4 Na, and corners with 4 Na (Na–Te–Na 109°). That count leaves out Rb and K.", "No moments survive from a start with parallel spins.", "The band gap is indirect, from Z to Γ. The least direct gap lies at Γ."], "on_the_method": {"known_error": "On compounds with a large volume per atom in our tests, it missed measured formation enthalpies by 0.06 eV per atom and volumes by 1.7% on average. Its competing phases and elements may have used any of our builds. Put on one zero, their energies agreed within 0.13 meV per atom in nine of ten, but about one magnetic run in fifty ended in another state."}}, "run_times": {"relaxation_and_ground_state": ["The learned potential PET-MAD, first guess at the structure, which DFT may not use (6 atoms): 13 s on 4 vCPUs (AMD EPYC).", "r²SCAN+rVV10 single point, 2 runs (6 atoms): 5 s (36 k-points) and 9 s (75 k-points, spin-polarised) on 4 vCPUs (AMD EPYC).", "r²SCAN+rVV10 relaxation, 2 runs (6 atoms): 8 s (75 k-points, 5 steps) and 17 s (192 k-points, 2 steps) on 4 vCPUs.", "r²SCAN+rVV10 single point with band energies, 4 runs (6 atoms, 75 k-points): from 9 s (bands at 7 k-points) to 16 s (bands at 40 k-points) on 4 vCPUs (Intel Xeon), summing to 45 s.", "r²SCAN+rVV10+SOC single point with band energies (6 atoms, 36 k-points, bands at 11 k-points): 23 s on 4 vCPUs (Intel Xeon).", "r²SCAN+rVV10+SOC single point with band energies (6 atoms, 36 k-points, with a search for the band edges over many further k-points): 6 s on 16 vCPUs (AMD EPYC).", "Together these used 9.6 vCPU-minutes."]}}